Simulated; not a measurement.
{"material": "amorphous SiO₂/largely crystalline HfO₂ with an oxide layer of 50% Nb and 50% Ta", "family": "dipole layers between amorphous silica and largely crystalline hafnia", "design": {"dopant": "Nb", "codopant": "Ta", "share": 50}, "added_cations_1e14_per_cm2": {"Nb": 3.63, "Ta": 3.63}, "method": "Learned potentials made this structure. NEP89 quenched the two films, and PET-MAD relaxed them, and then, with every mass set to 25 u, melted the middle of the stack at 5000 K, held it at 3200 K for 4.5 ps, cooled it to 1400 K in 9 ps and then to 100 K, and relaxed it. r²SCAN at 500 eV (PAW, Γ point, dipole correction) then relaxed it for up to 12 steps, towards 0.12 eV/Å. Atoms tagged 0 stayed where the potentials put them, and those tagged 2 moved as one body. The undoped stacks' and crystalline oxides' values were calculated beforehand in the DFT code, with the same PAW files. A threshold shift is the vacuum step of a blank, which is the same stack with a layer of HfO₂, less this stack's.", "check_against_measurements": "This method missed its check: for six elements, differences between mean shifts were 0.32 V off, where 0.25 was allowed and predicting no change gives 0.44. That supports a large change's direction, and not its size. The other quantities are unchecked. No measured shift was compared for Nb.", "limits": "There is no silicon channel, gate metal or fixed charge, and the layer was put at the interface by hand. The potentials have no explicit long-range electrostatics. PET-MAD's energies favour large dipoles more than r²SCAN's do, so it probably exaggerates differences between layers. The slab's free faces can set its gap. The melt's height is fixed by an assumed volume for each oxide, which the added thickness mostly repeats.", "note": "This is one small glass. Its step scatters from glass to glass by 0.6 to 1.2 V, depending on the layer, so only the mean of many is a prediction. A state's shares are as the DFT code divides it among the atoms, and another division would give other shares.", "zero_of_the_shifts": "The blank only adds HfO₂ to HfO₂, which should shift nothing, yet its vacuum step lies 0.26 ± 0.05 V from that of the stack with no layer, for an unknown cause. So the zero of these shifts is unsure by about that much, and those from the blank were mostly more negative than the measured ones. This layer's mean shift is negative from the blank and positive from the stack with no layer, so the calculation doesn't show which way it moves a threshold.", "threshold_shift_of_all_cells_V": {"mean": -0.201, "standard_error": 0.067, "cells": 128, "mean_from_the_stack_with_no_layer": 0.063}, "r2SCAN": {"vacuum_step_hafnia_less_silica_eV": -1.26, "slab_gap_eV": 3.508, "highest_filled_state_shares": {"O": 0.94, "Si": 0.0, "Hf": 0.05, "Nb": 0.0, "Ta": 0.0}, "lowest_empty_state_shares": {"O": 0.32, "Si": 0.0, "Hf": 0.04, "Nb": 0.54, "Ta": 0.09}, "threshold_shift_V": -0.38, "largest_force_left_eV_per_angstrom": 0.1, "dopants": {"Nb": {"effective_coordination_number": 4.93, "oxygen_bond_angstrom": 1.922, "share_of_its_oxygens_on_Si": 0.3, "share_of_its_oxygens_on_Hf": 0.35}, "Ta": {"effective_coordination_number": 4.73, "oxygen_bond_angstrom": 1.914, "share_of_its_oxygens_on_Si": 0.2, "share_of_its_oxygens_on_Hf": 0.5}}, "Si_O_Si_bridges": 43, "oxygens_on_one_Si": 10, "O_O_bonds": 0}, "HSE06_on_that_structure": {"vacuum_step_hafnia_less_silica_eV": -1.351, "slab_gap_eV": 4.611}, "structure_from_the_learned_potentials": {"cell_angstrom": [10.5, 10.5, 30.0], "elements": "O O Si O Si O Si O O O O Si O Si O O Si O O O O O O Si O O O O Si O O O Si Si Si O O Si O O Si O Si O O Si Si O O Si O Si Si O Si Si O O O O O O O O O O O Si O O Si Si O O Hf Hf O O O Hf Hf O O O O Hf Hf O Hf O Hf Hf O O O O O O O Hf Hf O O O O O O O O O Hf Hf O O O Hf Hf O O Hf O Hf O O O O Hf O Hf Hf O Hf Hf O O O O O Hf O Hf O O O O O O O Nb O O O O O O Ta O O Ta O Nb O O Ta O Nb Nb O Ta O O O", "tags": "0000110011101101010100000011000010000101101100111010111101000110010010101112212211121221222121112122111121111221121212222122211122211222121212211111111111111111111111111111", "positions_angstrom": [[2.664, 7.051, 7.576], [5.564, 3.476, 8.048], [6.219, 0.589, 7.078], [2.446, 10.055, 8.988], [2.969, 9.062, 13.57], [9.859, 0.022, 9.442], [6.163, 3.412, 6.547], [1.375, 8.033, 5.543], [6.0, 0.031, 17.288], [7.53, 7.205, 10.433], [0.878, 8.638, 10.416], [8.824, 4.387, 7.365], [3.167, 8.088, 12.273], [4.734, 4.358, 11.944], [7.292, 1.156, 8.19], [3.025, 6.846, 17.214], [5.41, 6.345, 6.054], [3.768, 7.197, 9.867], [6.736, 7.254, 5.744], [10.401, 1.995, 12.484], [0.376, 8.959, 7.795], [8.032, 5.595, 8.045], [9.531, 3.603, 8.606], [0.558, 3.048, 8.628], [3.46, 4.846, 8.626], [6.916, 9.828, 6.343], [10.377, 1.543, 15.554], [3.172, 4.146, 12.46], [0.179, 8.973, 6.197], [4.008, 6.889, 5.36], [3.392, 2.081, 8.648], [5.607, 4.732, 5.73], [0.046, 5.413, 12.135], [7.649, 8.38, 6.535], [3.836, 6.4, 8.503], [9.908, 4.815, 6.225], [5.872, 1.86, 6.081], [8.024, 9.56, 13.936], [5.21, 6.528, 7.652], [7.648, 8.736, 12.606], [9.87, 2.715, 11.144], [7.77, 8.082, 8.146], [4.323, 7.433, 11.358], [9.861, 6.827, 9.343], [9.162, 8.438, 5.898], [3.307, 0.58, 8.025], [8.28, 6.863, 9.037], [0.741, 2.786, 10.202], [9.545, 4.247, 11.608], [0.934, 4.253, 6.119], [0.687, 5.0, 13.575], [4.21, 3.451, 8.911], [8.3, 0.639, 9.512], [7.461, 9.974, 10.274], [0.78, 9.683, 9.163], [7.066, 8.632, 11.114], [0.987, 2.714, 5.498], [4.889, 5.98, 11.849], [1.383, 4.032, 7.649], [1.86, 5.415, 5.486], [4.829, 0.07, 7.774], [1.176, 5.835, 10.975], [8.592, 1.942, 10.484], [2.594, 0.757, 6.57], [7.766, 3.491, 6.566], [0.501, 9.006, 16.372], [0.278, 0.039, 5.69], [2.464, 6.873, 5.956], [5.472, 8.549, 11.238], [0.528, 1.597, 7.879], [0.259, 7.179, 10.643], [1.073, 1.298, 6.349], [6.559, 5.582, 14.987], [7.283, 5.273, 19.073], [8.623, 5.315, 20.588], [2.399, 8.725, 24.22], [0.929, 8.728, 22.826], [10.082, 1.537, 18.922], [8.9, 8.736, 22.619], [2.401, 1.724, 24.219], [8.696, 8.652, 20.522], [10.218, 3.7, 17.531], [8.668, 0.151, 16.967], [1.254, 10.477, 24.64], [9.451, 10.272, 13.664], [2.4, 5.222, 24.217], [10.317, 3.475, 23.104], [7.473, 3.463, 20.864], [7.654, 5.227, 24.204], [3.698, 6.974, 24.589], [5.063, 6.976, 23.114], [3.506, 1.7, 20.525], [3.697, 10.475, 24.595], [9.863, 9.005, 18.855], [4.25, 10.041, 13.793], [5.449, 3.966, 16.978], [8.9, 1.726, 22.622], [7.419, 0.248, 20.334], [0.932, 5.224, 22.821], [5.061, 10.476, 23.116], [3.283, 5.212, 20.625], [2.655, 8.099, 14.805], [2.226, 10.431, 20.937], [2.242, 3.488, 20.691], [3.646, 8.73, 22.634], [3.556, 10.263, 16.369], [7.444, 7.005, 20.894], [4.714, 8.722, 19.04], [4.758, 10.433, 20.916], [6.175, 8.727, 22.82], [5.064, 3.475, 23.113], [9.018, 2.214, 16.973], [4.795, 3.444, 20.978], [6.178, 1.724, 22.827], [10.049, 3.65, 20.628], [10.319, 6.976, 23.102], [0.91, 3.236, 19.045], [8.95, 6.979, 24.572], [6.507, 10.474, 24.638], [7.652, 8.727, 24.205], [8.903, 5.228, 22.619], [6.054, 6.983, 19.382], [1.253, 3.476, 24.64], [8.949, 10.479, 24.582], [3.65, 1.723, 22.633], [9.961, 10.451, 21.004], [0.868, 10.456, 19.468], [2.099, 1.574, 18.972], [7.655, 1.725, 24.21], [10.315, 10.479, 23.107], [3.698, 3.471, 24.589], [3.268, 8.626, 20.5], [8.639, 1.828, 20.414], [6.178, 5.227, 22.819], [6.508, 3.479, 24.635], [1.256, 6.973, 24.635], [2.281, 6.872, 20.501], [8.948, 3.477, 24.575], [2.466, 8.694, 16.704], [3.649, 5.222, 22.633], [6.125, 3.531, 19.282], [0.931, 1.727, 22.825], [6.509, 6.978, 24.633], [7.168, 8.714, 19.089], [8.27, 7.275, 17.221], [4.692, 5.21, 19.142], [1.97, 2.324, 14.263], [3.432, 4.673, 15.394], [5.192, 0.079, 15.387], [9.904, 6.95, 20.9], [7.737, 3.011, 15.568], [8.317, 8.485, 15.146], [7.674, 2.394, 18.563], [5.663, 8.487, 15.4], [4.731, 3.587, 10.499], [2.277, 4.068, 14.05], [5.638, 3.79, 13.171], [5.054, 1.684, 19.145], [9.262, 8.934, 16.987], [9.885, 6.917, 12.043], [0.418, 0.906, 13.925], [6.932, 0.116, 14.436], [4.778, 6.986, 20.998], [5.894, 10.306, 19.125], [2.469, 4.398, 18.204], [6.769, 7.164, 15.953], [3.847, 5.232, 17.28], [1.706, 10.114, 13.42], [6.076, 3.635, 15.135], [2.102, 9.06, 18.756], [5.106, 1.977, 15.189], [5.607, 6.63, 17.345]]}, "structure_after_r2SCAN": {"cell_angstrom": [10.5, 10.5, 30.0], "elements": "O O Si O Si O Si O O O O Si O Si O O Si O O O O O O Si O O O O Si O O O Si Si Si O O Si O O Si O Si O O Si Si O O Si O Si Si O Si Si O O O O O O O O O O O Si O O Si Si O O Hf Hf O O O Hf Hf O O O O Hf Hf O Hf O Hf Hf O O O O O O O Hf Hf O O O O O O O O O Hf Hf O O O Hf Hf O O Hf O Hf O O O O Hf O Hf Hf O Hf Hf O O O O O Hf O Hf O O O O O O O Nb O O O O O O Ta O O Ta O Nb O O Ta O Nb Nb O Ta O O O", "tags": "0000110011101101010100000011000010000101101100111010111101000110010010101112212211121221222121112122111121111221121212222122211122211222121212211111111111111111111111111111", "positions_angstrom": [[2.664, 7.051, 7.576], [5.564, 3.476, 8.048], [6.219, 0.589, 7.078], [2.446, 10.055, 8.988], [2.83, 8.838, 13.54], [9.848, -0.018, 9.457], [6.163, 3.412, 6.547], [1.375, 8.033, 5.543], [5.866, -0.248, 17.23], [7.462, 7.151, 10.396], [0.893, 8.594, 10.412], [8.824, 4.387, 7.365], [3.085, 7.877, 12.251], [4.717, 4.246, 11.924], [7.292, 1.156, 8.19], [2.847, 6.514, 17.142], [5.41, 6.345, 6.054], [3.786, 7.161, 9.874], [6.736, 7.254, 5.744], [10.303, 1.827, 12.45], [0.376, 8.959, 7.795], [8.032, 5.595, 8.045], [9.531, 3.603, 8.606], [0.558, 3.048, 8.628], [3.46, 4.846, 8.626], [6.916, 9.828, 6.343], [10.374, 1.337, 15.561], [3.135, 4.021, 12.366], [0.179, 8.973, 6.197], [4.008, 6.889, 5.36], [3.392, 2.081, 8.648], [5.607, 4.732, 5.73], [0.044, 5.341, 12.116], [7.649, 8.38, 6.535], [3.836, 6.4, 8.503], [9.908, 4.815, 6.225], [5.872, 1.86, 6.081], [7.951, 9.359, 13.929], [5.21, 6.528, 7.652], [7.658, 8.613, 12.544], [9.846, 2.638, 11.137], [7.77, 8.082, 8.146], [4.314, 7.322, 11.379], [9.841, 6.835, 9.35], [9.162, 8.438, 5.898], [3.307, 0.58, 8.025], [8.267, 6.854, 9.03], [0.722, 2.74, 10.202], [9.537, 4.17, 11.612], [0.934, 4.253, 6.119], [0.69, 4.892, 13.541], [4.21, 3.451, 8.911], [8.28, 0.594, 9.507], [7.417, 9.925, 10.253], [0.783, 9.657, 9.172], [7.015, 8.577, 11.085], [0.987, 2.714, 5.498], [4.898, 5.87, 11.858], [1.383, 4.032, 7.649], [1.86, 5.415, 5.486], [4.829, 0.07, 7.774], [1.152, 5.765, 10.931], [8.557, 1.909, 10.453], [2.594, 0.757, 6.57], [7.766, 3.491, 6.566], [0.374, 8.708, 16.313], [0.278, 0.039, 5.69], [2.464, 6.873, 5.956], [5.429, 8.479, 11.298], [0.528, 1.597, 7.879], [0.261, 7.138, 10.647], [1.073, 1.298, 6.349], [6.473, 5.29, 14.956], [7.088, 4.965, 18.985], [8.431, 5.008, 20.49], [2.166, 8.422, 24.124], [0.695, 8.425, 22.73], [9.908, 1.244, 18.823], [8.666, 8.434, 22.523], [2.168, 1.42, 24.123], [8.493, 8.348, 20.427], [10.005, 3.459, 17.49], [8.56, -0.14, 16.857], [1.02, 10.174, 24.544], [9.357, 10.126, 13.737], [2.167, 4.918, 24.121], [10.083, 3.172, 23.008], [7.266, 3.15, 20.767], [7.42, 4.924, 24.108], [3.465, 6.671, 24.493], [4.83, 6.673, 23.018], [3.306, 1.406, 20.425], [3.463, 10.172, 24.498], [9.674, 8.702, 18.782], [4.116, 9.803, 13.759], [5.356, 3.664, 16.948], [8.666, 1.423, 22.526], [7.225, -0.05, 20.239], [0.698, 4.921, 22.725], [4.827, 10.173, 23.02], [3.091, 4.92, 20.537], [2.498, 7.842, 14.745], [2.02, 10.123, 20.856], [2.034, 3.207, 20.575], [3.412, 8.427, 22.537], [3.434, 9.95, 16.335], [7.241, 6.687, 20.802], [4.514, 8.415, 18.932], [4.55, 10.124, 20.82], [5.942, 8.424, 22.724], [4.831, 3.172, 23.017], [8.88, 1.932, 16.898], [4.58, 3.149, 20.879], [5.944, 1.421, 22.731], [9.846, 3.33, 20.546], [10.085, 6.673, 23.006], [0.736, 2.93, 18.946], [8.717, 6.676, 24.476], [6.274, 10.171, 24.542], [7.419, 8.424, 24.109], [8.67, 4.925, 22.522], [5.866, 6.674, 19.291], [1.02, 3.173, 24.544], [8.715, 10.176, 24.486], [3.416, 1.42, 22.537], [9.754, 10.154, 20.908], [0.679, 10.154, 19.39], [1.917, 1.26, 18.882], [7.421, 1.422, 24.113], [10.082, 10.176, 23.01], [3.464, 3.168, 24.493], [3.068, 8.314, 20.401], [8.449, 1.535, 20.313], [5.944, 4.924, 22.723], [6.275, 3.176, 24.538], [1.022, 6.67, 24.539], [2.073, 6.565, 20.393], [8.714, 3.174, 24.479], [2.333, 8.389, 16.656], [3.416, 4.919, 22.537], [5.941, 3.221, 19.176], [0.698, 1.424, 22.728], [6.276, 6.675, 24.537], [6.968, 8.403, 19.018], [8.108, 6.987, 17.16], [4.505, 4.915, 19.057], [1.911, 2.137, 14.129], [3.472, 4.409, 15.268], [5.066, -0.196, 15.344], [9.698, 6.651, 20.806], [7.614, 2.702, 15.474], [8.206, 8.2, 15.069], [7.502, 2.088, 18.466], [5.544, 8.224, 15.342], [4.761, 3.528, 10.469], [2.248, 3.88, 13.949], [5.58, 3.584, 13.123], [4.852, 1.379, 19.063], [9.131, 8.637, 16.9], [9.901, 6.855, 12.05], [0.352, 0.737, 13.896], [6.811, -0.134, 14.418], [4.564, 6.685, 20.901], [5.701, 9.998, 19.056], [2.32, 4.02, 18.028], [6.641, 6.885, 15.885], [3.71, 4.923, 17.193], [1.582, 9.897, 13.368], [5.952, 3.354, 15.089], [1.909, 8.753, 18.679], [4.976, 1.705, 15.134], [5.443, 6.327, 17.249]]}, "run_times": ["melt and quench of 2 cells with the learned potential PET-MAD, 64 runs (172 atoms): 2,566 to 5,999 s each on 4 vCPUs (AMD EPYC, Intel Xeon).", "r²SCAN relaxation, 128 runs (172 atoms): 135 to 1,030 s each on 16 vCPUs (AMD EPYC, Intel Xeon).", "HSE06 single point, 4 runs (172 atoms): 442 to 1,088 s each on 16 vCPUs (AMD EPYC, Intel Xeon)."]}